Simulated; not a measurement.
{"formula": "Sc2NiSi", "space_group": "P2_1/m", "property": "electric field gradients and quadrupole couplings", "method": {"name": "r²SCAN", "program": "our DFT code", "known_error": "In our tests on 74 crystals, 83 quadrupole couplings of various elements lay typically 10% from the measured ones, and within 25% four times in five, though small ones can be far off."}, "notes": ["The gradients are for atoms at rest. Vzz is the tensor's principal value of largest size. A coupling is the size of eQVzz/h, for the isotope's tabulated quadrupole moment Q (Stone, IAEA, INDC(NDS)-0833, 2021). A site's number counts its element's sites in the structure's order.", "The gradient at Ni is less sure than the known error says. In our repeats of gradients over 0.3 × 10²¹ V/m² that passed our other checks, our DFT code's and VASP's sizes differed by over a quarter at 17 of 48 sites of Ni and 12 of 44 of Ir, against 4% of all others."], "caution": "Some of these results are doubtful; see the notes after them.", "values": {"sites": {"Sc1": {"Vzz_1e21_V_per_m2": -0.74, "asymmetry": 0.5, "Vzz_axis": "towards a neighbouring Ni", "isotope": "45Sc", "quadrupole_coupling_size_MHz": 3.94, "highest_NQR_line_MHz": 0.823}, "Sc2": {"Vzz_1e21_V_per_m2": 0.44, "asymmetry": 0.96, "Vzz_axis": "along b", "isotope": "45Sc", "quadrupole_coupling_size_MHz": 2.32, "highest_NQR_line_MHz": 0.449}, "Ni": {"Vzz_1e21_V_per_m2": 7.25, "asymmetry": 0.39, "isotope": "61Ni", "quadrupole_coupling_size_MHz": 28.4, "highest_NQR_line_MHz": 14.6}, "Si": {"Vzz_1e21_V_per_m2": 2.29, "asymmetry": 0.26}}}, "structure": {"cell": {"a": 5.376, "b": 3.959, "c": 7.006, "beta": 110.23}, "sites": [["Sc", "2e", 0.2094, 0.25, 0.4419], ["Sc", "2e", 0.2235, 0.25, 0.9134], ["Ni", "2e", 0.6183, 0.25, 0.285], ["Si", "2e", 0.6605, 0.25, 0.7863]], "relaxed_in": "r²SCAN", "starting_structure": "a calculated one from the Alexandria database"}, "ground_state": {"method": "r²SCAN", "program": "our DFT code", "energy_above_hull_meV_per_atom": 33, "magnetic_order": "none"}, "notes_on_the_results": {"notes": ["At Ni and Si, a coarser mesh of k-points may change the gradient by up to a quarter, or by 0.04 × 10²¹ V/m² where it is small.", "Where the asymmetry is near 1, Vzz's sign and axis say little."]}, "run_times": {"this_property": ["Our DFT code, r²SCAN single point with electric field gradients, 2 runs (8 atoms): 18 s (1,280 k-points) and 41 s (2,860 k-points) on 16 vCPUs (AMD EPYC)."]}}